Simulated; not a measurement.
{"formula": "C5H8N4O6", "space_group": "P-1", "property": "effective masses", "method": {"name": "r²SCAN+rVV10 without spin–orbit coupling or phonons, as the bare bands' conductivity masses, averaged over each edge's carriers at 300 K", "program": "The DFT code and BoltzTraP2 26.3.1"}, "notes": ["A carrier's mass is the harmonic mean over directions.", "The distance to the next band is the least at one k-point, among the states within 0.1 eV of the edge.", "A density-of-states mass gives the effective density of states at 300 K, and can lie under the conductivity mass where a band isn't parabolic.", "Coordinates of k are in the reciprocal axes of the conventional cell.", "The remaining notes are on the crystal's structure and ground state.", "In a crystal of molecules, the gap in r²SCAN+rVV10 was typically 35 to 45% narrower than by G₀W₀ in our tests."], "values": {"electron_mass_mₑ": 3.7, "electron_masses_by_direction_mₑ": {"at 27° from [101]": 2.0, "at 17° from [10−1]": 4.0, "at 2° from the normal to the ac plane": 14}, "electron_density_of_states_mass_mₑ": 3.6, "effective_density_of_conduction_states_at_300_K_per_cm3": 1.7e+20, "conduction_bottom_at": "zone-boundary point k = (0, 0, 0.5)", "distance_to_the_next_conduction_band_eV": 0.12, "hole_mass_mₑ": 6.0, "hole_masses_by_direction_mₑ": {"at 18° from [101]": 3.3, "at 18° from [1−1−1]": 7.6, "at 17° from the normal to the ac plane": 16}, "hole_density_of_states_mass_mₑ": 5.2, "effective_density_of_valence_states_at_300_K_per_cm3": 3e+20, "valence_top_at": "zone-boundary point k = (0, 0.5, −0.5)", "distance_to_the_next_valence_band_eV": 0.05}, "structure": {"cell": {"a": 4.993, "b": 7.546, "c": 11.659, "alpha": 97.31, "beta": 98.15, "gamma": 106.15}, "sites": [["C", "2i", 0.013, 0.1104, 0.2131], ["C", "2i", 0.036, 0.9279, 0.1746], ["C", "2i", 0.1543, 0.1941, 0.9337], ["C", "2i", 0.3946, 0.1482, 0.3695], ["C", "2i", 0.4106, 0.9733, 0.3275], ["H", "2i", 0.189, 0.3451, 0.3446], ["H", "2i", 0.1708, 0.6852, 0.8028], ["H", "2i", 0.2291, 0.4291, 0.0385], ["H", "2i", 0.276, 0.6422, 0.1803], ["H", "2i", 0.3101, 0.8893, 0.9119], ["H", "2i", 0.4335, 0.0835, 0.629], ["H", "2i", 0.5048, 0.5404, 0.2163], ["H", "2i", 0.467, 0.7588, 0.5531], ["O", "2i", 0.0522, 0.2465, 0.5596], ["O", "2i", 0.1195, 0.3588, 0.9555], ["O", "2i", 0.1988, 0.5634, 0.416], ["O", "2i", 0.2176, 0.4996, 0.6921], ["O", "2i", 0.3223, 0.1378, 0.9955], ["O", "2i", 0.3289, 0.5268, 0.1625], ["N", "2i", 0.0244, 0.3918, 0.6109], ["N", "2i", 0.1702, 0.8156, 0.8385], ["N", "2i", 0.1984, 0.2115, 0.312], ["N", "2i", 0.2306, 0.867, 0.2313]], "relaxed_in": "r²SCAN+rVV10", "starting_structure": "a measured one from the Crystallography Open Database"}, "ground_state": {"method": "r²SCAN+rVV10", "program": "dft", "energy_above_hull_meV_per_atom": 311, "magnetic_order": "none"}, "notes_on_the_results": {"notes": ["The remaining notes are on the crystal's structure and ground state.", "Its volume ends 7% smaller than in the measured structure from which it began. The calculation leaves out thermal and zero-point expansion."], "on_the_method": {"known_error": "We have no test on crystals of molecules or on bands as narrow as its electrons' and holes', whose masses depend strongly on the functional, and whose real carriers often hop as small polarons."}}, "run_times": {"this_property": ["r²SCAN+rVV10 single point with band energies, 4 runs (46 atoms, 24 k-points): from 12 s (bands at 74 k-points) to 33 s (bands at 320 k-points) on 16 vCPUs (AMD EPYC), summing to 92 s.", "BoltzTraP2, band interpolation and Boltzmann transport (46 atoms, 6 bands, 320 irreducible k-points): 3 s on 4 vCPUs (AMD EPYC).", "Together these used 25 vCPU-minutes."]}}